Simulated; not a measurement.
{"formula": "C8H18Cu3N12O6S2", "space_group": "P-1", "property": "surface energy and band edges", "of": {"face": "(1 -1 0)", "termination": "H (out of HN), with half a plane of H at 0.22 Å, N (out of HN) at 0.43 Å and H at 0.77 Å beneath it as cut"}, "method": {"name": "r²SCAN+rVV10 on a slab, with HSE06 for the band edges that are marked so", "program": "dft", "known_error": "Magnets with a gap are untested, and on ten faces of other crystals ionisation energies were on average 0.8 eV too low in r²SCAN and 0.4 eV off in HSE06, and up to 1.7 and 1.1 too low."}, "notes": ["The slab was started in the crystal's magnetic order, and no other was tried at the face.", "Layers, chains or molecules can stay where the learned potential left them, with forces under the limit, so the outer atoms' moves are unsure.", "The moments are sizes, for each element's outermost atoms, however deep those lie. Each is within a sphere whose radius is about 0.4 of its atom's shortest bond, so a change in that bond at the face changes the value by that alone.", "The cut isn't flat, but goes round some atoms.", "The cut breaks no bond between nearest neighbours.", "The slab's atoms weren't shaken in DFT, so any distortion that orders the orbitals at the face may have been missed. In our tests with a U on six faces whose ions have a choice of orbitals, shaking lowered two surface energies, by 12 and 23%.", "The slab is bare and stoichiometric. A learned potential (PET-OMat) chose its cut and starting positions, from which r²SCAN+rVV10 relaxed it, with its middle held. A reconstruction may have been missed.", "The remaining notes are on the crystal's structure and ground state.", "r²SCAN makes azides too stable beside N₂. So an azide can seem stable though the real one would release energy by giving off N₂.", "Without a U, the gap in r²SCAN+rVV10 of a compound with moments on an open d shell can be several times too narrow.", "r²SCAN+rVV10 can choose the wrong magnetic order, or give one to a crystal that really has none."], "caution": "Some of these results are doubtful; see the notes after them.", "values": {"surface_energy_J_per_m2": 0.13, "ionisation_energy_eV": 5.43, "electron_affinity_eV": 4.33, "ionisation_energy_hse06_eV": 6.25, "electron_affinity_hse06_eV": 3.33, "gap_at_face_eV": 1.09, "tensile_surface_stress_averaged_over_directions_N_per_m": 0.2, "outer_atoms_move_out_from_slab_middle_A": {"H": -0.07}, "moment_within_spheres_of_topmost_atoms_μB": {"Cu": 0.61}, "their_moment_within_spheres_in_the_crystal_μB": {"Cu": 0.61}}, "structure": {"cell": {"a": 8.306, "b": 8.436, "c": 9.187, "alpha": 91.64, "beta": 110.82, "gamma": 115.69}, "sites": [["Cu", "1a", 0, 0, 0], ["Cu", "2i", 0.3158, 0.3146, 0.9367], ["C", "2i", 0.031, 0.63, 0.7549], ["C", "2i", 0.0677, 0.9137, 0.3132], ["C", "2i", 0.2089, 0.959, 0.4841], ["C", "2i", 0.2834, 0.6496, 0.2322], ["O", "2i", 0.1012, 0.2195, 0.7275], ["O", "2i", 0.1118, 0.3312, 0.0418], ["O", "2i", 0.1286, 0.0127, 0.2241], ["N", "2i", 0.2527, 0.0723, 0.9806], ["N", "2i", 0.3362, 0.589, 0.6087], ["N", "2i", 0.3864, 0.5709, 0.7373], ["N", "2i", 0.3786, 0.0493, 0.0796], ["N", "2i", 0.4347, 0.5495, 0.8726], ["N", "2i", 0.4966, 0.0241, 0.1696], ["H", "2i", 0.0123, 0.4359, 0.3665], ["H", "2i", 0.1106, 0.5764, 0.8425], ["H", "2i", 0.117, 0.7756, 0.7733], ["H", "2i", 0.1852, 0.8382, 0.5318], ["H", "2i", 0.1729, 0.6756, 0.1451], ["H", "2i", 0.1867, 0.0476, 0.5553], ["H", "2i", 0.3243, 0.7129, 0.3538], ["H", "2i", 0.3586, 1.0309, 0.4942], ["H", "2i", 0.4132, 0.6954, 0.207], ["S", "2i", 0.1862, 0.4121, 0.2189]], "relaxed_in": "r²SCAN+rVV10", "starting_structure": "a measured one from the Crystallography Open Database", "slab": {"atoms": 147, "thickness_A": 20.8, "surface_cell": {"a": 8.91, "b": 9.19, "gamma": 111.0}}}, "ground_state": {"method": "r²SCAN+rVV10", "program": "dft", "energy_above_hull_meV_per_atom": 371, "magnetic_order": "ferromagnetic", "kind_of_order_is_decided_in_this_method": false}, "notes_on_the_results": {"notes": ["Relaxing moves H atoms by up to 1.0 Å, so the values are of a face that has rearranged, and may no longer end as it was cut.", "The remaining notes are on the crystal's structure and ground state.", "Its volume ends 7% smaller than in the measured structure from which it began. The calculation leaves out thermal and zero-point expansion.", "The magnetic order is undecided, since the lowest states are too close to rank with confidence."]}, "run_times": {"this_property": ["The learned potential PET-OMat, first guess at the structure, which DFT may not use (49 atoms): 23 s on 4 vCPUs (AMD EPYC).", "The learned potential PET-OMat, screening and relaxations of candidate slabs, 6 runs: from 7 s (at most 96 atoms) to 29 min (at most 200 atoms, 15 faces) on 16 vCPUs, summing to 50 min.", "r²SCAN+rVV10 relaxation in a fixed cell, 6 runs (spin-polarised, cell with vacuum): from 1.9 min (98 atoms, 4 k-points, 10 steps) to 9.6 min (147 atoms, 9 k-points, 12 steps) on 16 vCPUs (Intel Xeon), summing to 21 min.", "r²SCAN+rVV10 single point, 12 runs (spin-polarised): from 12 s (49 atoms, 3×3×3 k-mesh) to 2.4 min (147 atoms, 9 k-points, cell with vacuum) on 16 vCPUs, summing to 16 min.", "r²SCAN+rVV10 single point with band energies, 4 runs (spin-polarised): from 19 s (49 atoms, 18 k-points, bands at 1 k-point) to 6.9 min (147 atoms, 9 k-points, bands at 17 k-points, cell with vacuum) on 16 vCPUs (Intel Xeon), summing to 17 min.", "HSE06 single point with band energies (49 atoms, 18 k-points, bands at 1 k-point, spin-polarised): 56 s on 32 vCPUs (Intel Xeon).", "HSE06 single point, 3 runs (98 atoms, 4 k-points, spin-polarised, cell with vacuum): 4.5 to 5.3 min each on 16 vCPUs (Intel Xeon), summing to 15 min.", "Together these used 32 vCPU-hours.", "These runs were for 3 cuts of its faces together."]}}